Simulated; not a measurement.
{"formula": "Ca6Mg5Zn", "space_group": "Cmmm", "property": "plasma frequency and Fermi velocity", "method": {"name": "r²SCAN", "program": "The DFT code and BoltzTraP2 26.3.1", "known_error": "In our tests on 28 metals, its plasma frequencies missed the measured ones by 13% in the median and were mostly too high, most of all in the magnets Fe and FeSn, at 1.7 and 2.6 times the measured."}, "notes": ["BoltzTraP2 interpolated the bands from 13107 irreducible k-points. The sums over the Fermi surface are at 300 K, without spin–orbit coupling. The plasma frequency is Drude's, unscreened. All electrons are taken to have one mean free path λ, which isn't calculated. Correlations that make electrons heavier are left out."], "caution": "Some of these results are doubtful; see the notes after them.", "structure": {"cell": {"a": 5.534, "b": 16.631, "c": 7.848}, "sites": [["Ca", "4k", 0, 0, 0.2644], ["Ca", "8n", 0, 0.3405, 0.257], ["Mg", "2b", 0.5, 0, 0], ["Mg", "4i", 0, 0.1693, 0], ["Mg", "4j", 0, 0.1748, 0.5], ["Zn", "2c", 0.5, 0, 0.5]], "relaxed_in": "r²SCAN", "starting_structure": "a calculated one from the Alexandria database"}, "values": {"plasma_frequency_eV": 5.02, "rms_fermi_velocity_1e5_m_per_s": 6.25, "resistivity_times_mean_free_path_1e-16_ohm_m2": 13.1, "lowest_plasma_frequency_eV": 4.91, "highest_plasma_frequency_eV": 5.22, "resistivity_times_mean_free_path_along_best_axis_1e-16_ohm_m2": 12.2, "resistivity_times_mean_free_path_along_worst_axis_1e-16_ohm_m2": 13.9}, "ground_state": {"method": "r²SCAN", "program": "dft", "energy_above_hull_meV_per_atom": 33, "magnetic_order": "none"}, "notes_on_the_results": {"notes": ["The plasma frequency is 5.22 eV along c, 4.92 along a and 4.91 along b, with a root mean square of 5.02. On their own k-mesh, these sums have 0.74 states per eV and atom at the Fermi level.", "The resistivity times λ is 12.2 × 10⁻¹⁶ Ω m² along c, 13.2 along a and 13.9 along b, with a harmonic mean of 13.1.", "These figures aren't quite converged: between the two densest k-meshes that were used, the lowest, the middle and the highest plasma frequency differ by 0.13, 0.22 and 0.10 eV, and their root mean square by 3%."]}, "run_times": {"this_property": ["r²SCAN single point with band energies, 20 runs (12 atoms, 144 k-points): from 8 s (bands at 45 k-points) to 74 s (bands at 2,184 k-points) on 16 vCPUs (AMD EPYC), summing to 13 min.", "BoltzTraP2, band interpolation and Boltzmann transport, 5 runs (12 atoms, 10 bands): from 5 s (45 irreducible k-points) to 19 s (1,734 irreducible k-points) on 4 vCPUs (AMD EPYC), summing to 46 s.", "BoltzTraP2, band interpolation and Boltzmann transport, 2 runs (12 atoms, 10 bands): 1.9 min (4,632 irreducible k-points) and 13 min (13,107 irreducible k-points) on 32 vCPUs (AMD EPYC).", "Together these used 11 vCPU-hours."]}}